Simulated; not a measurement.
{"formula": "ThSi", "space_group": "Pnma", "property": "Bader charges", "method": {"name": "r²SCAN, with Bader's analysis of the density", "program": "our DFT code", "known_error": "In our tests on over 100 crystals, our DFT code's and VASP's mean charges of an element differed by 0.01 e in the median, and by about 0.3 e at most, in perchlorates, where our DFT code's match a calculation with all the electrons."}, "notes": ["A Bader charge is not an oxidation state: in a salt it's usually smaller, and in an alloy it also counts how the atoms share the space.", "Our own script averages the atoms' charges, and gives any maximum of the density on a bond between two like atoms of a non-metal or metalloid to those atoms.", "Electrons between the atoms, as in an electride, count as an atom's unless the density has a maximum there.", "The values leave out spin–orbit coupling."], "caution": "The crystal's structure or ground state is in some doubt; see the notes after the results.", "structure": {"cell": {"a": 7.99, "b": 4.127, "c": 5.917}, "sites": [["Th", "4c", 0.18, 0.25, 0.1236], ["Si", "4c", 0.0379, 0.25, 0.6262]], "relaxed_in": "r²SCAN", "starting_structure": "a measured one from the Crystallography Open Database"}, "values": {"mean_charges_e": {"Th": 1.33, "Si": -1.33}, "mean_basin_volumes_Å3": {"Th": 25.4, "Si": 23.3}}, "ground_state": {"method": "r²SCAN", "program": "our DFT code", "energy_above_hull_meV_per_atom": 0, "magnetic_order": "none"}, "notes_on_the_results": {"notes": ["The remaining notes are on the crystal's structure and ground state.", "Only estimates put some other structures of this formula higher, so one may still be lower. They rest partly on a stored DFT result in our DFT code's r²SCAN, and partly on a structure that a learned potential relaxed, and DFT didn't."]}, "run_times": {"this_property": ["Our DFT code, r²SCAN single point with Bader charges (8 atoms, 480 k-points): 22 s on 4 vCPUs (AMD EPYC)."]}}